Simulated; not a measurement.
{"formula": "LiMnBr4", "space_group": "P2/m", "property": "band gap", "method": {"name": "HSE06, without phonons or spin–orbit coupling", "program": "dft", "known_error": "We have no test on such magnets, and in our tests on 44 magnetic insulators of 3d metals HSE06 missed the measured gap by 0.7 eV on average."}, "notes": ["The least direct gap is taken within one spin.", "HSE06 can hold up moments and open a false gap in a compound that is really a metal, as many with one d electron or a mixed valence are.", "Coordinates of k are in the reciprocal axes of the conventional cell.", "The remaining notes are on the crystal's structure and ground state.", "r²SCAN+U+rVV10 can choose the wrong magnetic order, or give one to a crystal that really has none."], "caution": "The crystal's structure or ground state is in some doubt; see the notes after the results.", "structure": {"cell": {"a": 6.436, "b": 3.809, "c": 6.139, "beta": 88.48}, "sites": [["Li", "1a", 0, 0, 0], ["Mn", "1e", 0.5, 0.5, 0], ["Br", "2m", 0.338, 0, 0.7581], ["Br", "2n", 0.1848, 0.5, 0.2382]], "relaxed_in": "r²SCAN+U+rVV10 (U = 1.7 eV on Mn)", "starting_structure": "a calculated one from the Alexandria database"}, "values": {"band_gap_eV": 0.34, "gap_type": "indirect", "valence_top_at": "zone-boundary point k = (0.5, 0, 0)", "conduction_bottom_at": "zone-boundary point k = (0.5, 0, 0.5)", "least_direct_gap_eV": 0.53, "least_direct_gap_at": "zone-boundary point k = (0.5, 0, 0.5)", "sizes_of_the_largest_moments_within_atomic_spheres_μB": {"Mn": 4.0}}, "ground_state": {"method": "r²SCAN+U+rVV10", "program": "dft", "energy_above_hull_meV_per_atom": 48, "band_gap_eV": 0.0, "magnetic_order": "ferromagnetic"}, "notes_on_the_results": {"notes": ["Both edges belong to the majority spin.", "The remaining notes are on the crystal's structure and ground state.", "Another structure of this formula, one built by analogy with a form of LiMnCl₄, in space group P-1, lies 9 meV per atom below the crystal.", "The crystal comes out as a metal with its U, which suits insulators: a U favours moments, and an order of charges or orbitals that would open a gap can be missed."]}, "run_times": {"this_property": ["HSE06 single point with band energies, 3 runs (6 atoms, 108 k-points, spin-polarised): from 20 s to 35 s (both of those: bands at 9 k-points) on 16 vCPUs, summing to 88 s.", "PBEsol+U single point, 2 runs (6 atoms, 18 k-points, spin-polarised): 6 s each on 4 vCPUs (Intel Xeon).", "PBEsol+U search for the lowest filling of the orbitals (6 atoms, 18 k-points, spin-polarised, light settings): 4 s on 4 vCPUs (Intel Xeon).", "Together these used 25 vCPU-minutes."]}}